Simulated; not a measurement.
{"title": "Cl* + H* → HCl(g), at neighbouring atoms of two dimers in one row (Si–Cl and Si–H) on Si₀.₂₅Ge₀.₇₅(001)-2×1, strained to the lattice of Si (−3.0%)", "sort": "recombinative desorption", "process": "epitaxy on Si₀.₂₅Ge₀.₇₅ from the vapour, or its doping, pretreatment or contamination", "equation": "Cl* + H* → HCl(g)", "surface": "Si₀.₂₅Ge₀.₇₅(001)-2×1, strained to the lattice of Si (−3.0%): rows of dimers, eight to a cell. It is clean but for the reacting site. The site is neighbouring atoms of two dimers in one row (Si and Si), of which the first bears Cl and the second H. In the equation, * marks a group on the surface.", "series": [{"series": "recombinative desorption, as the crystal changes (reaction: Cl* + H* → HCl(g); face: (001)-2×1; cover of the other sites: none; strain: that of growth on Si; at neighbouring atoms of two dimers in one row (Si–Cl and Si–H))", "what_changes": "the crystal", "here": "Si₀.₂₅Ge₀.₇₅"}, {"series": "recombinative desorption, as the strain changes (reaction: Cl* + H* → HCl(g); crystal: Si₀.₂₅Ge₀.₇₅; face: (001)-2×1; cover of the other sites: none; at neighbouring atoms of two dimers in one row (Si–Cl and Si–H))", "what_changes": "the strain", "here": "that of growth on Si"}, {"series": "recombinative desorption, as the reaction changes (crystal: Si₀.₂₅Ge₀.₇₅; face: (001)-2×1; cover of the other sites: none; site: neighbouring atoms of two dimers in one row; strain: that of growth on Si)", "what_changes": "the reaction", "here": "Cl* + H* → HCl(g), at neighbouring atoms of two dimers in one row (Si–Cl and Si–H)"}, {"series": "recombinative desorption, as the site changes (reaction: Cl* + H* → HCl(g); crystal: Si₀.₂₅Ge₀.₇₅; face: (001)-2×1; cover of the other sites: none; strain: that of growth on Si)", "what_changes": "the site", "here": "at neighbouring atoms of two dimers in one row (Si–Cl and Si–H)"}, {"series": "recombinative desorption, as the cover of the other sites changes (reaction: Cl* + H* → HCl(g); crystal: Si₀.₂₅Ge₀.₇₅; face: (001)-2×1; strain: that of growth on Si; at neighbouring atoms of two dimers in one row (Si–Cl and Si–H))", "what_changes": "the cover of the other sites", "here": "none"}], "method": {"slab": "The slab has 7 atomic layers, and was built, before its strain, at the weighted mean of the r²SCAN+rVV10 lattice constants of Si and Ge. Its atoms are in one fixed random arrangement, apart from the site's, and other arrangements would give other values. Its lowest two layers are held, as is the underside's ending of H. The top's reconstruction and cover were chosen, and weren't tested against others. For this record DFT relaxed all but the 64 held atoms of the slab's 146 (Ge₈₄Si₂₈H₃₃Cl), in a periodic cell of 15.37 by 15.37 Å at 90° (2.36 nm²) that is 25 Å high.", "dft": "Plane-wave PAW DFT in our DFT code, with a cutoff of 510 eV (around which the plane waves fade out), the single k-point (0.25, 0.25), Gaussian smearing of 0.02 eV and a dipole correction. Each gas is one molecule in a box, at the same cutoff. Structures were converged on r²SCAN+rVV10's own forces, to 0.03 eV/Å unless a doubt says otherwise, by our optimiser, in which a learned potential only chooses the next point. Each energy is then a single point with a search for lower electronic states, magnetic ones included. The values in HSE06-D3(BJ), rev-vdW-DF2 and RPBE are such single points on r²SCAN+rVV10's structures, and not those methods' own minima or saddles. RPBE has no dispersion term, so can put a state that dispersion binds, as it does a large adsorbed molecule, far too high.", "search": "Paths were searched with the potential PET-MAD (PET-MAD-S 1.6, learned from r²SCAN without spin), with D3(BJ) added. From 1 choice of reacting atoms it relaxed 95 poses with the bonds half made, tried to climb from 1 of them to saddles, and drove the bonds from 10 other starts, and found 10 paths, repeats included. 2 of the lowest paths were then tried in DFT. The record gives one that runs downhill from the gas if there is one, and otherwise the lowest, preferring those without side reactions. Each saddle has a negative curvature in DFT, and was followed down on both sides. A lower path, or another reaction altogether, may exist.", "zero_point_terms": "They are harmonic, from the vibrations of 9 atoms at and around the reacting bonds, with all the others held. Each is for r²SCAN+rVV10's own states, and needn't suit a method whose value is between others."}, "known_errors": ["This sort of step missed our check against measurements. Against 6 measured barriers to the desorption of H₂ from Si, Ge and diamond, and of HCl and HBr from Ge, with zero-point terms added and the lowest of our mechanisms for each, r²SCAN+rVV10 was off by 0.33 eV on average (15% of their mean size), and too high in 4. On the same structures the error was 0.34 eV (15%) in HSE06-D3(BJ), 0.43 eV (19%) in rev-vdW-DF2, 0.49 eV (21%) in RPBE. Of 8 differences over 0.3 eV between those cases, r²SCAN+rVV10 had the right sign in 8, and was off by 0.63 eV (39%) on average. Most of the references rest on desorption peaks with an assumed prefactor, and are uncertain by about 15%. The largest misses, on diamond, are each for one mechanism. ", "In 94 random steps of this kind, a second search with two to four times the tries found a path more than 0.1 eV lower, or one with no barrier, in 6, where barriers averaged 1.0 eV. Six slower ones hadn't ended, and neither search can find a mechanism that wasn't among its routes.", "On our structures, mostly of non-metals, VASP's single points repeated 133 of r²SCAN+rVV10's barriers to 0.008 eV on average (1% of their mean size), and 159 reaction energies to 0.012 eV (1%). A finer k-mesh moved such values by under 0.01 eV on average (under 1%), and by 0.17 eV at most.", "Energies are electronic ones, extrapolated to no smearing, with no zero-point, thermal or entropy terms and no spin–orbit coupling. They hold for this slab and coverage, and the slab's size wasn't varied for this case."], "doubts": ["Some of these results are doubtful; see the notes after them."], "reacting_bonds": {"site_and_mechanism": "the two groups join and leave", "bonds_to_form": ["Cl146–H145"], "bonds_to_break": ["Si15–H145"], "bonds_free_to_break_or_stay": ["Si11–Cl146"]}, "outcome": "One saddle was found on the path. The path's largest rise is from the surface before the step to the products apart.", "values": [{"quantity": "barrier", "definition": "The energy of the saddle less that of the surface before the step.", "eV": {"r²SCAN+rVV10": 2.32, "HSE06-D3(BJ)": 2.2, "rev-vdW-DF2": 2.09, "RPBE": 2.06}, "agreement": "The slab's 3 methods with dispersion span 0.23 eV, or 10% of r²SCAN+rVV10's value.", "zero_point_term_to_add_eV": {"r²SCAN+rVV10": -0.05}}, {"quantity": "reverse barrier", "definition": "The energy of the saddle less that of the path's end.", "eV": {"r²SCAN+rVV10": 0.06, "HSE06-D3(BJ)": 0.06, "rev-vdW-DF2": 0.07, "RPBE": 0.03}, "agreement": "The slab's 3 methods with dispersion span 0.01 eV.", "zero_point_term_to_add_eV": {"r²SCAN+rVV10": -0.01}}, {"quantity": "largest rise", "definition": "Each method's own largest rise from one state to a later one, between the reactants and the products, among the states that it calculated. In r²SCAN+rVV10 it's from the surface before the step to the products apart.", "eV": {"r²SCAN+rVV10": 2.65, "HSE06-D3(BJ)": 2.55, "rev-vdW-DF2": 2.36, "RPBE": 2.06}, "agreement": "The slab's 3 methods with dispersion span 0.29 eV, or 11% of r²SCAN+rVV10's value.", "zero_point_term_to_add_eV": {"r²SCAN+rVV10": -0.08}}, {"quantity": "reaction energy", "definition": "The energy of the products apart less that of the surface before the step. It's negative where the step releases energy. The surface after is the lowest of 3 relaxed forms.", "eV": {"r²SCAN+rVV10": 2.65, "HSE06-D3(BJ)": 2.55, "rev-vdW-DF2": 2.36, "RPBE": 2.0}, "agreement": "The slab's 3 methods with dispersion agree on the sign, and span 0.29 eV, or 11% of r²SCAN+rVV10's value. RPBE, without dispersion, has the same sign as r²SCAN+rVV10.", "zero_point_term_to_add_eV": {"r²SCAN+rVV10": -0.08}}, {"quantity": "reaction energy before anything leaves", "definition": "The energy of the path's end less that of the surface before the step.", "eV": {"r²SCAN+rVV10": 2.25, "HSE06-D3(BJ)": 2.13, "rev-vdW-DF2": 2.02, "RPBE": 2.03}, "agreement": "The slab's 3 methods with dispersion agree on the sign, and span 0.23 eV, or 10% of r²SCAN+rVV10's value. RPBE, without dispersion, has the same sign as r²SCAN+rVV10.", "zero_point_term_to_add_eV": {"r²SCAN+rVV10": -0.04}}, {"quantity": "desorption energy of what leaves", "definition": "The energy of the products apart less that of the path's end. It includes the surface's relaxation afterwards, and no barrier to it was searched for.", "eV": {"r²SCAN+rVV10": 0.39, "HSE06-D3(BJ)": 0.41, "rev-vdW-DF2": 0.34, "RPBE": -0.03}, "agreement": "The slab's 3 methods with dispersion agree on the sign, and span 0.07 eV, or 18% of r²SCAN+rVV10's value.", "zero_point_term_to_add_eV": {"r²SCAN+rVV10": -0.04}}], "rate_constants": {"about": "log₁₀ of rates in s⁻¹ over one saddle at one site, by harmonic transition-state theory. Each takes its method's energies, and r²SCAN+rVV10's quantum vibrations of the atoms that the zero-point terms cover, with those under 50 cm⁻¹ raised to that. The spread is that of the methods with dispersion. It isn't the whole error, since tunnelling, other paths, anharmonic motion and the other atoms' entropy are left out. None is given where a barrier is too low for the theory, or from a molecule that the method binds by under 3kT. They haven't been checked against measurements, and aren't rates of growth or etching.", "tables": [{"of": "From the surface before the step over the saddle. The products lie above this saddle, so the whole step can be far slower.", "rates": [{"celsius": 300, "log10_per_second": {"r²SCAN+rVV10": -5.9, "HSE06-D3(BJ)": -4.9, "rev-vdW-DF2": -3.9, "RPBE": -3.7}, "spread_in_decades": 2.0}, {"celsius": 400, "log10_per_second": {"r²SCAN+rVV10": -2.9, "HSE06-D3(BJ)": -2.0, "rev-vdW-DF2": -1.2, "RPBE": -1.0}, "spread_in_decades": 1.7}, {"celsius": 500, "log10_per_second": {"r²SCAN+rVV10": -0.6, "HSE06-D3(BJ)": 0.1, "rev-vdW-DF2": 0.9, "RPBE": 1.0}, "spread_in_decades": 1.5}]}]}, "notes": ["HSE06-D3(BJ)'s values are less sure, since the program warned of the surface before the step, the saddle, the path's end and the surface after the step (dispersion reference change)."], "states": {"about": "All of these are r²SCAN+rVV10's, unless a key names another method. An atom's number is its place in the cell, and a bonded neighbour is any atom within about 1.3 times the sum of the covalent radii, which at a saddle can be a mere contact. Energies count from the surface before the step, with any arriving gas far away. An imaginary wavenumber is from DFT's curvature along a direction that the optimiser's model gave, so its size is a lower limit. Stiff vibrations are the harmonic ones above 1300 cm⁻¹, of the atoms around the reacting bonds alone. Bader's charges are left out where their basins were doubtful, and on a slab with covalent bonds between like atoms, where their signs can mislead. Löwdin's are on another scale, and are too positive by the electrons that their orbitals miss, as their mean shows. A slab's gap and edges are those of the whole thin slab at its k-points, surface states and underside included, so they aren't the material's own. Those points omit Γ, so they can overstate even the slab's gap, and serve only to compare states. Where a molecule has no bound empty level, its LUMO is a state of its box. The dipole is the whole cell's, and is positive where its positive end is on top.", "in_order": [{"state": "the surface before the step", "is": "a minimum", "energy_eV": 0.0, "lengths_Å": {"Cl146–H145": 3.9, "Si15–H145": 1.49, "Si11–Cl146": 2.09}, "stiff_vibrations_per_cm": [2180], "bonded_neighbours_Å": {"Si11": "Cl146 2.09, Ge23 2.39, Ge27 2.39, Ge12 2.51", "Si15": "H145 1.49, Si31 2.33, Ge27 2.38, Ge16 2.43", "H145": "Si15 1.49", "Cl146": "Si11 2.09"}, "loewdin_charges_e": {"Si11": 0.41, "Si15": 0.21, "H145": -0.03, "Cl146": -0.25, "mean of all atoms": 0.03}, "gap_eV": {"r²SCAN+rVV10": 0.71, "HSE06-D3(BJ)": 1.07}, "band_edges_from_the_vacuum_eV": {"r²SCAN+rVV10": {"highest_filled": -5.17, "lowest_empty": -4.46}, "HSE06-D3(BJ)": {"highest_filled": -5.31, "lowest_empty": -4.24}}, "dipole_e_Å": -0.24}, {"state": "the path's start", "is": "a minimum", "energy_eV": 0.0, "lengths_Å": {"Cl146–H145": 3.89, "Si15–H145": 1.49, "Si11–Cl146": 2.09}}, {"state": "the saddle", "is": "a saddle", "energy_eV": 2.32, "lengths_Å": {"Cl146–H145": 1.29, "Si15–H145": 3.6, "Si11–Cl146": 2.74}, "angles_deg": {"Si15–H145–Cl146": 111, "Si11–Cl146–H145": 93}, "imaginary_wavenumber_per_cm": 232, "stiff_vibrations_per_cm": [2864], "bonded_neighbours_Å": {"Si11": "Ge23 2.36, Ge27 2.38, Ge12 2.47", "Si15": "Si31 2.38, Ge16 2.40, Ge27 2.44", "H145": "Cl146 1.29", "Cl146": "H145 1.29"}, "loewdin_charges_e": {"Si11": 0.29, "Si15": -0.13, "H145": 0.28, "Cl146": -0.03, "mean of all atoms": 0.03}, "gap_eV": {"r²SCAN+rVV10": 0.79, "HSE06-D3(BJ)": 1.17}, "dipole_e_Å": 0.0}, {"state": "the path's end", "is": "a minimum", "energy_eV": 2.25, "lengths_Å": {"Cl146–H145": 1.31, "Si15–H145": 4.62, "Si11–Cl146": 2.71}, "stiff_vibrations_per_cm": [2524], "bonded_neighbours_Å": {"Si11": "Ge23 2.36, Ge27 2.37, Ge12 2.49, Cl146 2.71", "Si15": "Si31 2.38, Ge16 2.40, Ge27 2.44", "H145": "Cl146 1.31", "Cl146": "H145 1.31, Si11 2.71"}, "loewdin_charges_e": {"Si11": 0.3, "Si15": -0.1, "H145": 0.26, "Cl146": -0.04, "mean of all atoms": 0.03}, "gap_eV": {"r²SCAN+rVV10": 0.77, "HSE06-D3(BJ)": 1.15}, "dipole_e_Å": -0.06}, {"state": "the surface after the step", "is": "a minimum", "bonded_neighbours_Å": {"Si11": "Ge23 2.35, Ge27 2.36, Ge12 2.44", "Si15": "Si31 2.39, Ge16 2.40, Ge27 2.44"}, "loewdin_charges_e": {"Si11": 0.29, "Si15": -0.08, "mean of all atoms": 0.03}, "gap_eV": {"r²SCAN+rVV10": 0.78, "HSE06-D3(BJ)": 1.16}, "band_edges_from_the_vacuum_eV": {"r²SCAN+rVV10": {"highest_filled": -5.11, "lowest_empty": -4.33}, "HSE06-D3(BJ)": {"highest_filled": -5.23, "lowest_empty": -4.07}}, "dipole_e_Å": -0.15}, {"state": "the leaving gas", "is": "a molecule of HCl", "lengths_Å": {"Cl146–H145": 1.28}, "stiff_vibrations_per_cm": [2974], "bonded_neighbours_Å": {"H145": "Cl146 1.28", "Cl146": "H145 1.28"}, "loewdin_charges_e": {"H145": 0.28, "Cl146": -0.19, "mean of all atoms": 0.05}, "homo_lumo_gap_eV": {"r²SCAN+rVV10": 7.77, "HSE06-D3(BJ)": 8.29}}]}, "structures": {"about": "Positions in Å of the reacting groups and the atoms that hold them, with the vacuum along +z. The slab is periodic in its plane, so two bonded atoms may be printed a cell apart. The minima and saddles are r²SCAN+rVV10's.", "the path's start": "Si11 8.48 7.73 15.48; Ge12 10.95 7.72 15.96; Si15 8.36 11.61 15.35; Ge16 10.76 11.54 14.97; Ge23 7.81 5.75 14.33; Ge27 7.79 9.61 14.18; Si31 7.79 13.48 14.07; H145 7.98 11.66 16.79; Cl146 7.50 7.83 17.32", "the saddle": "Si11 8.64 7.72 15.13; Ge12 10.97 7.74 15.95; Si15 8.21 11.59 15.71; Ge16 10.51 11.57 15.00; Ge23 7.79 5.68 14.30; Ge27 7.82 9.74 14.18; Si31 7.82 13.35 14.15; H145 6.49 8.75 17.10; Cl146 7.32 7.87 17.52", "the path's end": "Si11 8.57 7.73 15.14; Ge12 10.91 7.75 15.97; Si15 8.21 11.60 15.71; Ge16 10.50 11.58 14.99; Ge23 7.79 5.67 14.28; Ge27 7.81 9.75 14.17; Si31 7.83 13.36 14.14; H145 5.83 7.80 16.83; Cl146 7.03 7.79 17.36"}, "notes_on_the_results": {"doubts": ["A further relaxation, which began with an unpaired electron on each lone dangling bond, lowered the surface before the step by 0.33 eV in r²SCAN+rVV10, and the values use that form. The way to it wasn't calculated, and any other state with two such bonds may be too high by about as much.", "At the saddle none of the step's own bonds is clearly forming or breaking: each is either well beyond a bond's length or little changed by the unstable mode, in which H145 moves most. So it's either a very loose saddle or that of another motion on the way, such as a group's turning. Values that rest on it are this path's, and a better path may lie lower."]}, "run_times": ["relaxations with the learned potential PET-MAD and D3(BJ) (146 atoms): 36 s on 8 vCPUs (AMD EPYC).", "r²SCAN+rVV10 relaxation in our DFT code, with the learned potential PET-MAD choosing the steps, 8 runs (144 to 148 atoms): 107 to 1,182 s each on 16 vCPUs (AMD EPYC, AMD EPYC 9755, Intel Xeon).", "r²SCAN+rVV10 single point in our DFT code, with a search for lower electronic states, 10 runs (144 to 146 atoms): 200 to 800 s each on 16 vCPUs (AMD EPYC, AMD EPYC 9755, Intel Xeon, Intel Xeon Platinum 8488C).", "search for the step's paths with the learned potential PET-MAD and D3(BJ) (146 atoms): 1,039 s on 16 vCPUs (AMD EPYC).", "r²SCAN+rVV10 search for saddles and their ends in our DFT code, with the learned potential PET-MAD choosing the steps (146 atoms): 9,228 s on 16 vCPUs (Intel Xeon).", "r²SCAN+rVV10 relaxation of a molecule in our DFT code, with the learned potential PET-MAD choosing the steps (2 atoms): 36 s on 8 vCPUs (Intel Xeon).", "r²SCAN+rVV10 single point of a molecule in our DFT code, with a search for lower electronic states (2 atoms): 24 s on 8 vCPUs (Intel Xeon).", "rev-vdW-DF2 single point of a molecule in our DFT code, with a search for lower electronic states (2 atoms): 38 s on 8 vCPUs (Intel Xeon).", "RPBE single point of a molecule in our DFT code, with a search for lower electronic states (2 atoms): 26 s on 8 vCPUs (Intel Xeon).", "HSE06-D3(BJ) single point of a molecule in our DFT code, with a search for lower electronic states (2 atoms): 20 s on 8 vCPUs (AMD EPYC 9755).", "rev-vdW-DF2 single point in our DFT code, with a search for lower electronic states (146 atoms): 128 s on 16 vCPUs (AMD EPYC).", "RPBE single point in our DFT code, with a search for lower electronic states (146 atoms): 217 s on 16 vCPUs (Intel Xeon).", "HSE06-D3(BJ) single point in our DFT code, with a search for lower electronic states (146 atoms): 3,802 s on 16 vCPUs (Intel Xeon).", "rev-vdW-DF2 single points on 3 structures in our DFT code, with a search for lower electronic states (146 atoms): 1,940 s on 16 vCPUs (Intel Xeon).", "RPBE single points on 3 structures in our DFT code, with a search for lower electronic states (146 atoms): 522 s on 16 vCPUs (Intel Xeon).", "HSE06-D3(BJ) single points on 3 structures in our DFT code, with a search for lower electronic states (146 atoms): 3,682 s on 16 vCPUs (AMD EPYC).", "r²SCAN+rVV10 force constants by finite differences in our DFT code, 4 runs (144 to 146 atoms): 806 to 3,177 s each on 16 vCPUs (AMD EPYC, AMD EPYC 9755, Intel Xeon).", "r²SCAN+rVV10 force constants by finite differences in our DFT code (2 atoms): 50 s on 8 vCPUs (AMD EPYC 9755)."]}